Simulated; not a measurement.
{"formula": "C7H10CuO10", "space_group": "P-1", "property": "magnetic ground state among collinear orders", "method": {"name": "r²SCAN+rVV10", "program": "dft", "known_error": "On insulators without a U in our tests, it told rightly whether a magnet has a net moment or is an antiferromagnet in 124 of 135, missed measured ordered moments by 0.4 μB on average, and gave an order to 9 of 22 that really have none. Its competing phases and elements may have used any of our builds. Put on one zero, their energies agreed within 0.13 meV per atom in nine of ten, but about one magnetic run in fifty ended in another state."}, "notes": ["The moments are spins alone, and a site's is that within a sphere whose radius is about 0.4 of its atom's shortest bond.", "A label such as Cu1 counts that element's sites, in the structure's order.", "r²SCAN binds monovalent Cu in oxides too weakly against divalent Cu and the metal, by about 0.1 eV for each Cu atom in our test against measurement. So it makes Cu₂O unstable against CuO and Cu, though the real one is stable.", "Without a U, the gap in r²SCAN+rVV10 of a compound with moments on an open d shell can be several times too narrow."], "caution": "Some of these results are doubtful; see the notes after them.", "structure": {"cell": {"a": 4.849, "b": 9.823, "c": 10.321, "alpha": 94.31, "beta": 96.29, "gamma": 97.49}, "sites": [["Cu", "1a", 0, 0, 0], ["Cu", "1f", 0.5, 0, 0.5], ["H", "2i", 0.049, 0.2103, 0.1901], ["H", "2i", 0.0943, 0.0552, 0.6247], ["H", "2i", 0.1574, 0.4524, 0.3759], ["H", "2i", 0.2039, 0.928, 0.691], ["H", "2i", 0.2443, 0.9231, 0.2051], ["H", "2i", 0.2345, 0.5439, 0.9066], ["H", "2i", 0.2327, 0.22, 0.4885], ["H", "2i", 0.2774, 0.7941, 0.8312], ["H", "2i", 0.4091, 0.2127, 0.3673], ["H", "2i", 0.4584, 0.9268, 0.1033], ["C", "2i", 0.1245, 0.7292, 0.3717], ["C", "2i", 0.1935, 0.2684, 0.9263], ["C", "2i", 0.2942, 0.5021, 0.3117], ["C", "2i", 0.3045, 0.6396, 0.3041], ["C", "2i", 0.3684, 0.4953, 0.8452], ["C", "2i", 0.3712, 0.3577, 0.8452], ["C", "2i", 0.4563, 0.4252, 0.2328], ["O", "2i", 0.0241, 0.3227, 0.5492], ["O", "2i", 0.01, 0.3208, 0.9766], ["O", "2i", 0.1275, 0.8514, 0.8185], ["O", "2i", 0.1343, 0.851, 0.3376], ["O", "2i", 0.2215, 0.9843, 0.6154], ["O", "2i", 0.2518, 0.1452, 0.9334], ["O", "2i", 0.3075, 0.9752, 0.133], ["O", "2i", 0.3865, 0.1763, 0.4525], ["O", "2i", 0.443, 0.2955, 0.2291], ["O", "2i", 0.4691, 0.7098, 0.228]], "relaxed_in": "r²SCAN+rVV10", "starting_structure": "a measured one from the Crystallography Open Database"}, "values": {"magnetic_order": "ferromagnetic", "kind_of_order_is_decided_in_this_method": false, "net_moment_μB_per_formula_unit": 1.0, "magnetisation_T": 0.048, "site_moments_μB": {"Cu1": 0.72, "Cu2": 0.75, "O6": 0.05}, "list_of_orders": [{"order": "spins opposed in all of the Cu1–Cu1 pairs at 4.85 Å, all of the Cu1–Cu2 pairs at 5.46 Å and all of the Cu1–Cu1 pairs at 9.82 Å", "energy_meV_per_magnetic_atom": -0.3}, {"order": "spins opposed in all of the Cu1–Cu1 pairs at 4.85 Å, none of the Cu1–Cu2 pairs at 5.46 Å and none of the Cu1–Cu1 pairs at 9.82 Å", "energy_meV_per_magnetic_atom": -0.3}, {"order": "spins opposed in all of the Cu1–Cu1 pairs at 4.85 Å, none of the Cu1–Cu2 pairs at 5.46 Å and all of the Cu1–Cu1 pairs at 9.82 Å", "energy_meV_per_magnetic_atom": -0.3}, {"order": "parallel spins", "energy_meV_per_magnetic_atom": 0}]}, "ground_state": {"method": "r²SCAN+rVV10", "program": "dft", "energy_above_hull_meV_per_atom": 136}, "notes_on_the_results": {"notes": ["By their coarse meshes of k-points, the list's energies can be several meV off.", "The lowest orders that were compared lie within 1 meV per magnetic atom of each other, so in this method the crystal would order only below about 10 K, if at all, unless other pairs of spins couple more strongly.", "Its volume ends 5% smaller than in the measured structure from which it began. The calculation leaves out thermal and zero-point expansion.", "The magnetic order is undecided, since the lowest states are too close to rank with confidence. One of them has opposed spins and no net moment, and the values are for another.", "No state is clearly lower than this one, of those found from 13 collinear starts. The list's distances and energies, per Cu, are from rougher runs with fewer k-points, on the structure relaxed from parallel spins. With the full k-points, and relaxed only where that promised a gain, the best other state (spins opposed in all of the Cu1–Cu1 pairs at 4.85 Å, none of Cu1–Cu2 at 5.46 Å and none of Cu1–Cu1 at 9.82 Å) lies 0.3 meV per Cu lower. That is so slight that parallel spins are shown by convention. The list leaves out further states, from −0.3 up."]}}